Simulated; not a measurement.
{"step": "(CH3)3CNH2* → CH3C(CH2)(CH3)NH2* + H*", "covered_by": "CH2CHCHCH2*, 2 in the cell, or 1.8 a nm²", "face": "Mo(110)", "about": "Part of a network of reactions for the thermal atomic layer deposition of Mo on itself. The slab was cut from the crystal at rev-vdW-DF2's lattice (a = 3.149 Å), and is 6.7 Å thick, with its lowest 50% of atoms held. In rev-vdW-DF2's tests of this slab with Cl, CO and an adatom, a finer k-mesh than the energies' moved an energy of adsorption by up to 0.03 eV (1.5%), a wider cell (where the site was the same) by 0.02 eV (0.8%), and more held layers by 0.02 eV (0.9%), where the percentages are of those energies' mean size. ", "method": "Plane-wave PAW DFT in our DFT code. rev-vdW-DF2 made the structures and vibrations, from starts that learned potentials proposed, and r²SCAN+rVV10, optB88-vdW and RPBE are single points on those structures. optB88-vdW is close kin to rev-vdW-DF2, so their agreement shows little. RPBE has no dispersion, so it binds large fragments too weakly, to the slab and to each other. A star marks what is adsorbed. Energies are electronic, with no zero-point energy unless they say so. PET-MAD ran with D3 dispersion. The slab is Mo64, with its lowest 32 atoms held, in a cell of 1.12 nm² by 25 Å, with a dipole correction. Its k-mesh is 2×2 shifted for structures and 3×3 for energies, which are extrapolated from a Gaussian smearing of 0.2 eV. Each energy had a search for lower electronic states. rev-vdW-DF2's also tested for a magnet, and the other methods have spin only where it found one. In a bond or a structure the slab's atoms are marked (s) and the layer's (l), and z is from the slab's highest atom under the layer alone. Atoms count as bonded within 1.22 times the sum of their covalent radii plus 0.1 Å, and hollows of different stacking aren't told apart. Wavenumbers are with the slab held still, so by the reduced mass the stretch of a bond to one of its atoms is too low, by up to about half where that atom is much the lighter. The layer is held still too, so the stretch of a heavy atom's bond to one of its light atoms can be several times too low. The layer's copies are spectators, and whatever the equation names is added to them. Every structure has that same count, which stay whole on the slab but are arranged anew, and its energy is taken against the layer alone, as its own search arranged it, which needn't be the lowest way. What is added can squeeze the spectators into the rest of a small cell, which can cost more than on a wide face at this coverage. Only a metal atom that is added, bare or in a complex, may bond to spectators, and not if one of its ligands is their like. Any other bond to one counts as another species, and so as another step. Whether such a layer would form, or last at a process's temperature, isn't tested here. Each reactant and product is at its lowest found, in a cell of its own with the whole layer.", "the_layer_alone_in_rev-vdW-DF2": {"copies_by_their_bonds": {"C to 2 Mo (×4); H to 1 Mo": 1, "C to 1 Mo; C to 2 Mo (×2); C to 3 Mo; H to 1 Mo (×2)": 1}}, "search": "The learned potential PET-MAD began 18 scans and 40 guesses with the bonds half made, tried tops in 112 further arrangements of the spectators, and refined the lowest. DFT tried 3 of its lowest paths, and a lower one may exist. Moves between sites, of the spectators too, are taken to be faster than the step.", "known_errors": ["Against 15 barriers of small molecules on Ru, Rh, Ir and NiAl, derived from measurements (three are those of functionals that match molecular beams, one of them RPBE), the mean absolute error was 0.41 eV (46% of the mean size) in rev-vdW-DF2, 0.50 (55%) in r²SCAN+rVV10, 0.35 (39%) in optB88-vdW and 0.16 (18%) in RPBE. On average rev-vdW-DF2 put the 7 from the gas 0.56 eV (77%) too low, the 5 splittings on the surface 0.29 eV (31%) too low and the 3 recombinations 0.28 eV (22%) too high. In rev-vdW-DF2, 29 differences between them of over 0.2 eV (0.87 on average) were 58% off, and 86% had the right sign. So rev-vdW-DF2 missed our pass mark (0.2 eV and 25%, with differences under 50% off and 85% right in sign). RPBE met it. Trends between faces are barely tested. No measured case had a halogen, a precursor or a large ligand, or was on Mo or a silicide.", "That check is of clean faces. Among spectators only two values were checked, water's binding among O on Ru and CO's barrier to burning among O on Rh (with 0.44 of a layer, against the measured 0.5), and the mean absolute error was 0.18 eV (20% of the mean size) in rev-vdW-DF2, 0.33 (37%) in r²SCAN+rVV10, 0.18 (21%) in optB88-vdW and 0.27 (30%) in RPBE. These are too few for a pass.", "A lower arrangement may exist. A fragment that is no step's reactant has seldom had such a start.", "Of 161 random states and tops on covered faces, a search twice as long from another seed found one lower by over 0.1 eV for 29 (18%), by 1.12 eV at most, and only a higher one for 25. It found one for 1 of the 2 that had none.", "In 14 random cases with no spin in the narrower cells, VASP's r²SCAN+rVV10 gave the saddles' heights over their two ends within 0.008 eV of this program's on average (1.0% of their mean size), and 0.04 eV at worst."], "outcome": "The top is a saddle that was converged on DFT's forces, with a negative curvature along its mode. DFT relaxations from its two sides gave the structures before and after it. Those could stop at 0.05 eV/Å, so either may be a shelf and no true minimum.", "top_above_the_reactants_eV": {"covered": {"rev-vdW-DF2": 0.61, "r²SCAN+rVV10": 0.61, "optB88-vdW": 0.7, "RPBE": 0.91, "range": "0.30 eV, 42% of their mean size (0.09 eV without RPBE)"}, "clean": {"rev-vdW-DF2": 0.64, "r²SCAN+rVV10": 0.66, "optB88-vdW": 0.72, "RPBE": 0.87}}, "top_above_the_free_molecule_eV": {"covered": {"rev-vdW-DF2": -0.54, "r²SCAN+rVV10": -0.66, "optB88-vdW": -0.54, "RPBE": 0.93, "range": "1.59 eV, 238% of their mean size (0.12 eV without RPBE)", "signs": "differ, but only by RPBE's"}, "clean": {"rev-vdW-DF2": -0.7, "r²SCAN+rVV10": -0.83, "optB88-vdW": -0.68, "RPBE": 0.5}}, "rise_of_the_top_from_the_clean_face_eV": {"rev-vdW-DF2": 0.16, "r²SCAN+rVV10": 0.17, "optB88-vdW": 0.14, "RPBE": 0.42, "range": "0.28 eV, 126% of their mean size (0.03 eV without RPBE)", "signs": "agree"}, "rates": {"about": "By transition-state theory, at kT/h over the highest in free energy of the top and the two sides, with no tunnelling, diffusion or count of equivalent paths. Where two fragments meet, a constant is per site, and is to be multiplied by both coverages. The adsorbate's atoms vibrate harmonically on a rigid slab, with imaginary modes and those under 50 cm⁻¹ raised to that, which understates the entropy of what is loosely bound. They leave out the layer's own vibrations and the entropy of its arrangements. The products apart have no energy here, so no rise to them is counted.", "°C": [200, 300, 400], "forward": {"rev-vdW-DF2_zero_point_change_to_the_top_eV": -0.17, "rev-vdW-DF2_prefactor_over_the_top_at_300_°C_per_s": "1.1e+12", "log10_rate_constant_per_s": {"rev-vdW-DF2": [7.3, 8.2, 8.8], "r²SCAN+rVV10": [7.3, 8.1, 8.8], "optB88-vdW": [6.3, 7.3, 8.0], "RPBE": [4.1, 5.5, 6.5], "range": [3.2, 2.7, 2.3], "range_without_RPBE": [1.0, 0.9, 0.8]}}, "from_the_gas": {"about": "Of an ideal gas that is trapped at every collision, and then either leaves or takes this step, on 15 sites a nm². It assumes a free way to where the path begins, which may be a ready hole in the layer, so the real chance may be orders of magnitude lower.", "collisions_per_site_and_s_at_10_Pa": [9400.0, 8600.0, 7900.0], "log10_chance_per_collision_if_the_way_in_is_free": {"rev-vdW-DF2": [0.0, -0.1, -0.3], "r²SCAN+rVV10": [0.0, 0.0, -0.1], "optB88-vdW": [0.0, -0.1, -0.3], "RPBE": [-13.9, -12.3, -11.1], "range": [13.9, 12.3, 11.0], "range_without_RPBE": [0.0, 0.1, 0.2]}}}, "in_rev-vdW-DF2": {"apart": {"(CH3)3CNH2*": "N to 1 Mo", "H*": "H to 3 Mo"}, "along_the_path": {"before": {"eV_against_the_top_on_the_structures_mesh": -0.6, "parting_C6–H8_Å": 1.11, "bonded": "N to 1 Mo"}, "top": {"eV_against_the_top_on_the_structures_mesh": 0.0, "parting_C6–H8_Å": 1.52, "bonded": "C to 1 Mo; H to 2 Mo; N to 1 Mo"}, "after": {"eV_against_the_top_on_the_structures_mesh": -0.72, "parting_C6–H8_Å": 2.5, "bonded": "C to 1 Mo; H to 3 Mo; N to 1 Mo"}}, "at_the_top": {"bonds_to_the_slab_Å": {"C6–Mo(s)": [2.42], "H8–Mo(s)": [1.85, 2.14], "N14–Mo(s)": [2.29]}, "own_bonds_Å": {"C1–C5": 1.54, "C5–C6": 1.53, "C5–C10": 1.53, "C5–N14": 1.5}, "bader_charge_e": -0.39, "bader_charges_e": {"C1": 0.01, "C5": 0.33, "C6": -0.21, "C10": -0.0, "N14": -1.02}, "work_function_eV": {"the_layer_alone": 3.86, "with_it": 3.23}, "wavenumbers_cm-1": "1085i 61 99 106 157 196 204 240 288 347 375 404 472 505 521 531 742 780 889 904 926 961 978 1038 1065 1099 1163 1218 1290 1340 1359 1371 1411 1422 1442 1445 1548 1553 2824 2895 2927 2948 2975 2989 3004 3010 3262 3349", "to_the_nearest_spectators_Å": ["H9–H(l) 2.15", "H7–H(l) 2.23"], "structure_Å": "C1 0.00 0.00 4.46; H2 -0.81 -0.40 5.10; H3 0.96 -0.17 4.98; H4 -0.16 1.09 4.35; C5 -0.01 -0.69 3.09; C6 -1.34 -0.43 2.39; H7 -1.57 0.65 2.39; H8 -1.52 -1.48 1.30; H9 -2.14 -0.93 2.96; C10 0.25 -2.18 3.27; H11 0.32 -2.70 2.29; H12 -0.56 -2.65 3.84; H13 1.20 -2.36 3.81; N14 1.11 -0.11 2.26; H15 1.16 0.90 2.41; H16 2.01 -0.49 2.59; Mo(s) -1.53 -0.17 -0.01; Mo(s) -0.62 -2.75 -0.17; Mo(s) 1.17 -0.13 -0.03; H(l) -4.01 0.12 2.84; H(l) -2.61 2.57 1.93"}}, "doubts": ["The barrier to getting through the layer from the gas has no estimate here, and may be what limits this step."], "run_times": ["a search for a fragment's layers with the learned potential PET-MAD (114 atoms): 840 s on 16 vCPUs (AMD EPYC).", "anneals by molecular dynamics, and relaxations with a learned potential, and not DFT (84 atoms): 120 s on one shared H100.", "relaxations with a learned potential, and not DFT (84 atoms): 2 s on one shared H100.", "rev-vdW-DF2 relaxation of a slab in our DFT code, 4 runs (84 atoms): 75 to 103 s each on 16 vCPUs (AMD EPYC).", "rev-vdW-DF2 single point on a slab in our DFT code, with a search for lower electronic states, 3 runs (84 to 100 atoms): 36 to 447 s each on 16 vCPUs (AMD EPYC, Intel Xeon).", "a search for a fragment's poses with the learned potential PET-MAD (80 atoms): 191 s on 16 vCPUs (AMD EPYC).", "a search for a step's saddles with the learned potential PET-MAD, 2 runs (80 to 100 atoms): 791 to 815 s each on 16 vCPUs (AMD EPYC).", "a search for a fragment's poses among spectators with the learned potential PET-MAD (100 atoms): 375 s on 16 vCPUs (Intel Xeon).", "rev-vdW-DF2 search for a saddle and its ends in our DFT code, with the learned potential PET-MAD choosing the steps (100 atoms): 920 s on 16 vCPUs (AMD EPYC).", "r²SCAN+rVV10 single point on a slab in our DFT code, with a search for lower electronic states, 2 runs (84 to 100 atoms): 217 to 234 s each on 16 vCPUs (AMD EPYC).", "optB88-vdW single point on a slab in our DFT code, with a search for lower electronic states, 2 runs (84 to 100 atoms): 94 to 118 s each on 16 vCPUs (AMD EPYC).", "RPBE single point on a slab in our DFT code, with a search for lower electronic states, 2 runs (84 to 100 atoms): 46 to 54 s each on 16 vCPUs (AMD EPYC).", "rev-vdW-DF2 force constants of an adsorbate by finite differences in our DFT code, 3 runs (100 atoms): 489 to 990 s each on 16 vCPUs (AMD EPYC, Intel Xeon)."]}